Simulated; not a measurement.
{"formula": "CsSrMn2Cl8", "space_group": "P-3", "property": "magnetic ground state among collinear orders", "method": {"name": "r²SCAN+U+rVV10 (U = 1.7 eV on Mn)", "program": "dft", "known_error": "On oxides and halides with a U in our tests, it told rightly whether a magnet has a net moment or is an antiferromagnet in 158 of 184, missed measured ordered moments by 0.3 μB on average, and gave an order to 10 of 11 that really have none. Its competing phases and elements may have used any of our builds. Put on one zero, their energies agreed within 0.13 meV per atom in nine of ten, but about one magnetic run in fifty ended in another state."}, "notes": ["The moments are spins alone, and a site's is that within a sphere whose radius is about 0.4 of its atom's shortest bond.", "A label such as Cl1 counts that element's sites, in the structure's order.", "The polarisation is averaged over about 0.1 eV."], "caution": "Some of these results are doubtful; see the notes after them.", "values": {"magnetic_order": "ferromagnetic", "kind_of_order_is_decided_in_this_method": false, "net_moment_μB_per_formula_unit": 9.0, "magnetisation_T": 0.3, "site_moments_μB": {"Mn": 4.03, "Cl1": -0.05}, "spin_polarisation_at_fermi_level_percent": 100, "whole_band_gap_of_the_insulating_spin_eV": 5.15, "list_of_orders": [{"order": "parallel spins", "energy_meV_per_magnetic_atom": 0}, {"order": "spins opposed in none of the Mn–Mn pairs at 5.97 Å and all at 6.16 Å", "energy_meV_per_magnetic_atom": 2.5}, {"order": "spins opposed in 1/3 of the Mn–Mn pairs at 5.97 Å and 2/3 at 6.16 Å", "energy_meV_per_magnetic_atom": 6.3}, {"order": "spins opposed in 1/3 of the Mn–Mn pairs at 5.97 Å and 1/3 at 6.16 Å", "energy_meV_per_magnetic_atom": 8.6}, {"order": "spins opposed in all of the Mn–Mn pairs at 5.97 Å and none at 6.16 Å", "energy_meV_per_magnetic_atom": 23}]}, "structure": {"cell": {"a": 6.584, "c": 9.458}, "sites": [["Cs", "1a", 0, 0, 0], ["Sr", "1b", 0, 0, 0.5], ["Mn", "2d", "1/3", "2/3", 0.2436], ["Cl", "2d", "1/3", "2/3", 0.0057], ["Cl", "6g", -0.0129, 0.3355, 0.3115]], "relaxed_in": "r²SCAN+U+rVV10 (U = 1.7 eV on Mn)", "starting_structure": "a calculated one from the Alexandria database"}, "ground_state": {"method": "r²SCAN+U+rVV10", "program": "dft", "energy_above_hull_meV_per_atom": 138}, "notes_on_the_results": {"notes": ["By their coarse meshes of k-points, the list's energies can be several meV off.", "The magnetic order is undecided, since the lowest states are too close to rank with confidence. One of them has opposed spins and no net moment, and the values are for another.", "This is the lowest state found from 11 collinear starts. The list's distances and energies, per Mn, are from rougher runs with fewer k-points, on the structure relaxed from parallel spins. With the two compared states relaxed and with the full k-points, the best other state (spins opposed in half of the pairs at 5.97 Å and half at 6.16 Å) lies 0.1 meV per Mn higher. The list leaves out further states, from +10.6 up.", "The best other state, which lay at +10.6 meV per Mn in the rougher runs, has relaxed into a structure that differs from the ground state's by a strain of up to 4.2% and shifts of up to 0.13 Å. A start with parallel spins that is relaxed from there reaches no clearly lower form.", "The electrons with a U may settle in several states, and this is the lowest that a search found in this cell.", "The ground state's Fermi level lies about 0.2 eV below a gap of about 4.1 eV, with 1 hole between them for every 12 atoms. It is a half-metal, with its gap in the minority spin.", "The crystal comes out as a metal with its U, which suits insulators: a U favours moments, and an order of charges or orbitals that would open a gap can be missed."]}}